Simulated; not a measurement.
{"formula": "KAs2Se4", "space_group": "P-1", "property": "Bader charges", "method": {"name": "r²SCAN+rVV10, with Bader's analysis of the density", "program": "our DFT code", "known_error": "In our tests on over 100 crystals, our DFT code's and VASP's mean charges of an element differed by 0.01 e in the median, and by about 0.3 e at most, in perchlorates, where our DFT code's match a calculation with all the electrons."}, "notes": ["Sites are numbered by element in the order of the structure's list, and are given only where an element's atoms differ by 0.05 e or more.", "A Bader charge is not an oxidation state: in a salt it's usually smaller, and in an alloy it also counts how the atoms share the space.", "Our own script averages the atoms' charges, and gives any maximum of the density on a bond between two like atoms of a non-metal or metalloid to those atoms.", "The remaining notes are on the crystal's structure and ground state.", "The gap in r²SCAN+rVV10 is typically 20 to 30% too narrow, by our tests."], "structure": {"cell": {"a": 6.508, "b": 6.538, "c": 9.172, "alpha": 85.43, "beta": 80.33, "gamma": 76.58}, "sites": [["K", "2i", 0.1743, 0.1922, 0.0692], ["As", "2i", 0.1854, 0.1473, 0.5511], ["As", "2i", 0.3996, 0.5886, 0.3278], ["Se", "2i", 0.0619, 0.6812, 0.2344], ["Se", "2i", 0.1462, 0.7973, 0.6138], ["Se", "2i", 0.4093, 0.5987, 0.9029], ["Se", "2i", 0.4811, 0.0892, 0.7278]], "relaxed_in": "r²SCAN+rVV10", "starting_structure": "a calculated one from the Open Quantum Materials Database"}, "values": {"mean_charges_e": {"K": 0.82, "As": 0.58, "Se": -0.5}, "charges_of_unlike_sites_e": {"Se1": -0.53, "Se2": -0.53, "Se3": -0.37, "Se4": -0.55}, "mean_basin_volumes_Å3": {"K": 21.6, "As": 21.1, "Se": 30.8}}, "ground_state": {"method": "r²SCAN+rVV10", "program": "our DFT code", "energy_above_hull_meV_per_atom": 0, "magnetic_order": "none"}, "run_times": {"this_property": ["Our DFT code, r²SCAN+rVV10 single point with Bader charges (14 atoms, 112 k-points): 26 s on 16 vCPUs (Intel Xeon)."]}}